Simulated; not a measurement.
{"formula": "K2BaCdBi2", "space_group": "Pmc2_1", "property": "electric field gradients and quadrupole couplings", "method": {"name": "r²SCAN+rVV10", "program": "dft", "known_error": "In our tests on 74 crystals, 83 quadrupole couplings of various elements lay typically 10% from the measured ones, and within 25% four times in five, though small ones can be far off."}, "notes": ["The gradients are for atoms at rest. Vzz is the tensor's principal value of largest size. A coupling is the size of eQVzz/h, for the isotope's tabulated quadrupole moment Q (Stone, IAEA, INDC(NDS)-0833, 2021, and for Bi arXiv:2503.19488). A site's number counts its element's sites in the structure's order. The gradients are calculated with harder PAW data than usual, which can change the gradients at elements other than Bi by about a tenth.", "Spin–orbit coupling is left out, which can move the gradients at and beside Bi. In our tests it moved some heavy elements' by next to nothing, and Bi's in Bi₂Se₃ by over half.", "The remaining notes are on the crystal's structure and ground state.", "Without spin–orbit coupling, the gap in r²SCAN+rVV10 of a compound of Pb, Bi or Po can be far wider than the real one, as it is in PbTe and Bi₂Te₃."], "caution": "Some of these results are doubtful; see the notes after them.", "structure": {"cell": {"a": 5.136, "b": 10.003, "c": 8.625}, "sites": [["K", "2a", 0, 0.1612, 0], ["K", "2b", 0.5, 0.0758, 0.325], ["Ba", "2a", 0, 0.4519, 0.3477], ["Cd", "2b", 0.5, 0.3231, 0.6936], ["Bi", "2a", 0, 0.1781, 0.6046], ["Bi", "2b", 0.5, 0.3845, 0.0604]], "relaxed_in": "r²SCAN+rVV10", "starting_structure": "a calculated one, made by putting other elements into a structure from the Materials Project or the Crystallography Open Database and relaxing it with the learned potential PET-OMat"}, "values": {"sites": {"K1": {"Vzz_1e21_V_per_m2": -1.25, "asymmetry": 0.86, "isotope": "39K", "quadrupole_coupling_size_MHz": 1.82, "highest_NQR_line_MHz": 1.01}, "K2": {"Vzz_1e21_V_per_m2": 1.29, "asymmetry": 0.3, "isotope": "39K", "quadrupole_coupling_size_MHz": 1.89, "highest_NQR_line_MHz": 0.958}, "Ba": {"Vzz_1e21_V_per_m2": 4.37, "asymmetry": 0.02, "isotope": "137Ba", "quadrupole_coupling_size_MHz": 24.9, "highest_NQR_line_MHz": 12.5}, "Cd": {"Vzz_1e21_V_per_m2": -4.18, "asymmetry": 0.72}, "Bi1": {"Vzz_1e21_V_per_m2": -49.4, "asymmetry": 0.81, "Vzz_axis": "at 88° to its shortest bond (to Cd)", "isotope": "209Bi", "quadrupole_coupling_size_MHz": 504, "highest_NQR_line_MHz": 79.3}, "Bi2": {"Vzz_1e21_V_per_m2": -54.1, "asymmetry": 0.84, "Vzz_axis": "along a", "isotope": "209Bi", "quadrupole_coupling_size_MHz": 552, "highest_NQR_line_MHz": 86.5}}}, "ground_state": {"method": "r²SCAN+rVV10", "program": "dft", "energy_above_hull_meV_per_atom": 0, "magnetic_order": "none"}, "notes_on_the_results": {"notes": ["By Löwdin's projections, Bi1's p orbital along the axis of Vzz holds 1.59 electrons, and the two across it 1.44 each on average; Bi2's p orbital along the axis of Vzz holds 1.48 electrons, and the two across it 1.39 each on average. These counts move charge from anions to cations, so they compare only between sites with like neighbours, and to about 0.03 electron. In our tests an imbalance of under 0.2 electron followed the gradient poorly.", "Where the asymmetry is near 1, Vzz's sign and axis say little."]}, "run_times": {"this_property": ["r²SCAN+rVV10 single point with electric field gradients, 2 runs (12 atoms, 800 eV cutoff): 94 s (224 k-points) and 2.1 min (450 k-points) on 16 vCPUs (Intel Xeon).", "r²SCAN+rVV10 single point (12 atoms, 224 k-points): 16 s on 16 vCPUs (AMD EPYC).", "Together these used 63 vCPU-minutes."]}}